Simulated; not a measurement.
{"material": "amorphous Ge₃₈S₃₈Te₂₄", "nominal_atomic_percent": {"Ge": 38.0, "S": 38.0, "Te": 24.0}, "how_its_cells_were_made": "A learned potential (a NEP) cooled 6 melts of about 100 atoms (starting temperature 1200 K) at 0.7 K/ps, under 0.3 GPa, and another, PET-MAD, annealed them. VASP, in r²SCAN+rVV10 without spin, then relaxed each glass's atoms and volume at 0 K. The melts were cooled under a load, which was chosen to bring six trial glasses near their measured densities. So fast a quench leaves more disorder than a real glass has, and the composition may really crystallise or unmix.", "cell": "Number 6 of 6. One cell's values scatter about the glass's.", "atoms_in_the_cell": {"Ge": 38, "S": 38, "Te": 24}, "structure": {"method": "A learned potential's quench, last relaxed in r²SCAN+rVV10 by our DFT code.", "cubic_cell_side_angstrom": 14.235, "positions_angstrom": {"Ge": [[5.73, 2.07, 7.59], [3.04, 10.39, 6.22], [12.07, 0.65, 9.07], [13.94, 0.8, 5.75], [8.72, 9.75, 3.3], [10.55, 1.02, 13.8], [1.29, 10.29, 3.32], [8.76, 14.12, 8.28], [4.49, 0.74, 13.68], [11.02, 7.81, 8.53], [13.79, 0.42, 12.64], [5.99, 3.66, 12.33], [13.63, 8.54, 12.33], [14.02, 7.44, 0.28], [5.16, 9.4, 3.6], [11.27, 9.28, 12.11], [8.06, 4.61, 5.46], [8.44, 0.94, 2.1], [8.67, 9.34, 14.09], [9.95, 7.16, 5.65], [5.24, 8.41, 11.52], [14.21, 4.36, 5.51], [9.48, 13.25, 12.49], [3.44, 4.61, 7.15], [10.12, 10.64, 6.04], [7.54, 0.92, 6.41], [0.83, 12.84, 5.68], [6.76, 13.48, 10.53], [5.04, 5.57, 4.22], [13.63, 11.31, 14.13], [5.52, 4.65, 10.07], [5.62, 12.36, 7.39], [3.34, 3.61, 1.67], [13.28, 3.66, 8.74], [13.37, 4.59, 2.22], [6.28, 11.52, 12.3], [2.48, 5.89, 12.95], [12.75, 1.26, 2.64]], "S": [[3.13, 7.76, 11.62], [8.46, 0.83, 10.29], [8.43, 8.92, 5.41], [6.79, 10.77, 2.83], [12.43, 5.93, 0.66], [3.03, 12.53, 5.49], [4.8, 6.19, 6.36], [12.08, 0.31, 4.75], [11.75, 3.35, 3.02], [9.3, 8.25, 1.82], [14.03, 1.12, 7.99], [6.46, 1.51, 12.88], [12.34, 4.13, 6.62], [9.77, 7.8, 12.76], [12.5, 2.11, 13.31], [9.3, 6.55, 7.7], [14.05, 5.91, 3.9], [6.87, 3.7, 8.57], [3.93, 2.61, 6.33], [6.52, 4.04, 3.77], [10.74, 0.2, 1.72], [5.91, 7.35, 3.13], [0.89, 2.43, 4.75], [10.87, 13.55, 7.75], [7.71, 12.16, 8.7], [14.22, 12.05, 3.75], [11.27, 2.61, 9.54], [1.67, 8.99, 5.1], [1.34, 5.34, 7.01], [9.71, 5.7, 4.1], [10.28, 11.25, 3.81], [5.13, 9.72, 5.84], [0.65, 10.38, 12.52], [6.56, 13.38, 5.51], [1.89, 7.06, 0.69], [3.04, 4.92, 3.47], [5.27, 10.34, 10.42], [3.39, 4.59, 9.39]], "Te": [[2.97, 2.51, 12.44], [2.32, 10.61, 8.7], [4.47, 1.27, 2.02], [0.33, 7.18, 10.34], [4.64, 0.27, 9.11], [9.33, 3.2, 0.45], [10.9, 11.2, 13.95], [6.76, 6.92, 10.06], [0.57, 13.53, 0.54], [6.01, 8.81, 13.96], [12.06, 6.05, 10.13], [8.39, 4.66, 12.5], [9.35, 2.25, 5.23], [3.46, 10.62, 1.99], [13.42, 9.42, 1.96], [4.86, 5.17, 0.06], [0.91, 3.26, 0.76], [7.7, 13.21, 0.36], [12.16, 8.45, 6.19], [3.89, 12.62, 12.85], [14.11, 11.37, 7.66], [1.38, 0.95, 10.92], [12.47, 13.13, 10.99], [10.69, 10.11, 9.69]]}}, "density": {"method": "The volume that VASP's r²SCAN+rVV10 gave after the learned potential's quench.", "known_error": "It was about 4% under the measured density in 32 chalcogenide glasses and films.", "g_per_cm3": 4.05}, "thermal_conductivity": {"method": "Calculated by the harmonic theory of Allen and Feldman, in r²SCAN+rVV10 without spin, by our plane-wave PAW DFT code. That relaxed the cell's atoms again at its volume, to 0.003 eV/Å, and found its force constants by perturbation theory, at 300 eV and Γ. They were interpolated to 4×4×4 wavevectors, with the long-ranged forces of the Born charges. A mode's diffusivity sums its couplings to the others by the heat flux, and we gave that sum's delta function a Gaussian's standard deviation of 0.47 meV, which is four spacings of the lower half of the modes. The modes have Bose–Einstein statistics, and the structure is frozen at every temperature. Anharmonicity, the long free paths of sound waves, any electrons' heat and a film's interfaces are left out.", "known_error": "It usually reads low, and it failed its check on changes. For about 35 chalcogenide glasses and films at room temperature, it gave a median of about 0.75 of the measured value, and 0.6 to 1.15 for eight in ten. Most bulk selenides read about 0.7, as did Ge₂Sb₂Te₅, the best-measured film, while one laboratory's films and two Te-rich glasses mostly read high. It followed the changes among bulk Ge–Ga–Se glasses, but among like tellurides it did worse than assuming none. Other temperatures are unchecked, and many such glasses soften or crystallise below 600 K.", "at_300_k_w_per_m_k": 0.158, "along_x_y_and_z_at_300_k_w_per_m_k": [0.16, 0.156, 0.157], "by_temperature_w_per_m_k": {"100 K": 0.137, "150 K": 0.148, "200 K": 0.153, "250 K": 0.156, "300 K": 0.158, "400 K": 0.16, "500 K": 0.161, "600 K": 0.161}}, "dielectric_response": {"method": "Perturbation theory in r²SCAN+rVV10 by our DFT code, on one shifted k-point, with the ions' part from the harmonic modes at Γ. One soft mode can dominate that part in a cell.", "known_error": "These weren't checked against measurements, and defect levels in a quenched cell's gap can inflate them. In 99 chalcogenide cells the electronic constant was a median 6% above that of a method in VASP, and the static one 9%.", "electronic_dielectric_constant": 8.78, "static_dielectric_constant": 15.0, "mean_born_charges_e": {"Ge": 2.35, "S": -1.82, "Te": -0.84}}, "run_times": ["r²SCAN+rVV10 relaxation, perturbation theory with a field and Allen–Feldman sums in our DFT code (100 atoms): 640 s on 16 vCPUs (AMD EPYC)."]}